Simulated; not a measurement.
{"formula": "Zr2Ni6Ge", "space_group": "P-3m1", "property": "relaxed structure and formation energy", "method": {"name": "r²SCAN", "program": "dft", "known_error": "On alloys and other crystals with few anions or none in our tests, it missed measured formation enthalpies by 0.05 eV per atom and volumes by 1.5% on average. Its competing phases and elements may have used any of our builds. Put on one zero, their energies agreed within 0.13 meV per atom in nine of ten, but about one magnetic run in fifty ended in another state."}, "notes": ["A learned potential took the relaxation's first steps, and DFT finished it. No distortion of lower symmetry was looked for, except any that an order of spins or orbitals brings, so the crystal may be unstable against one.", "The hull is built from a list of measured and predicted phases of these elements, in the same method. Most of those were relaxed by a learned potential and then loosely by DFT, which in a few left the potential's cell as it was.", "In our tests the cohesive energies of 22 transition metals missed by 0.4 eV per atom on average, and a compound carries its elements' errors in proportion.", "The states at the Fermi level are averaged over about 0.1 eV.", "The formation energy is relative to ω-Zr (lower in r²SCAN than its usual form), ferromagnetic fcc Ni and diamond Ge.", "Our list of phases has no other structure of this formula, so none was compared."], "structure": {"cell": {"a": 5.047, "c": 5.412}, "sites": [["Zr", "2d", "1/3", "2/3", 0.1632], ["Ni", "6i", 0.1755, 0.8245, 0.6719], ["Ge", "1a", 0, 0, 0]], "relaxed_in": "r²SCAN", "before_relaxation": {"source": "a calculated one from the Alexandria database", "space_group": "P-3m1", "cell": {"a": 5.109, "c": 5.444}, "sites": [["Zr", "2d", "1/3", "2/3", 0.1605], ["Ni", "6i", 0.1758, 0.8242, 0.6727], ["Ge", "1a", 0, 0, 0]]}}, "values": {"formation_energy_eV_per_atom": -0.429, "energy_above_hull_meV_per_atom": 76, "cohesive_energy_eV_per_atom": 5.23, "band_gap_eV": 0.0, "states_at_fermi_level_per_eV_per_atom": 0.67, "unenhanced_sommerfeld_coefficient_mJ_per_K2_per_mol_of_atoms": 1.57, "density_g_per_cm3": 8.45, "volume_Å3_per_atom": 13.27, "magnetic_order": "none", "dimensions_of_bonding": 3, "is_polar": false, "nearest_neighbours_Å": {"Ni–Ge": 2.35, "Zr–Ni": 2.68}, "neighbours": {"Zr": "12 Ni (6 at 2.68, 3 at 3.00 and 3 at 3.08 Å), 3 Ge at 3.04 Å and 3 Zr at 3.41 Å", "Ni": "1 Ge at 2.35 Å, 6 Ni (2 at 2.39, 2 at 2.41 and 2 at 2.66 Å) and 4 Zr (2 at 2.68, 1 at 3.00 and 1 at 3.08 Å)", "Ge": "6 Ni at 2.35 Å and 6 Zr at 3.04 Å [icosahedron]"}, "lowest_mixture_of_other_formulas": [{"formula": "Zr6Ni16Ge7", "space_group": "Fm-3m", "share_of_atoms": 0.46, "formation_energy_eV_per_atom": -0.603, "structure_is_from": "the Materials Project"}, {"formula": "Zr2Ni7", "space_group": "C2/m", "share_of_atoms": 0.286, "formation_energy_eV_per_atom": -0.402, "structure_is_from": "the Materials Project"}, {"formula": "ZrNi3", "space_group": "P6_3/mmc", "share_of_atoms": 0.254, "formation_energy_eV_per_atom": -0.441, "structure_is_from": "the Materials Project"}], "energy_above_that_mixture_meV_per_atom": 76}, "notes_on_the_results": {"notes": ["No lower state came from starting with parallel or opposed spins."]}, "run_times": {"relaxation_and_ground_state": ["The learned potential PET-OMat, first guess at the structure, which DFT may not use (9 atoms): 7 s on 4 vCPUs (Intel Xeon).", "r²SCAN single point, 8 runs (9 atoms): from 5 s (336 k-points, light settings) to 24 s (336 k-points, spin-polarised, light settings) on 4 vCPUs, summing to 1.8 min.", "r²SCAN single point, 4 runs (spin-polarised, light settings): from 10 s (9 atoms, 336 k-points) to 14 s (18 atoms, 192 k-points) on 16 vCPUs (AMD EPYC), summing to 50 s.", "r²SCAN relaxation (9 atoms, 448 k-points, 6 steps): 9 s on 16 vCPUs (AMD EPYC).", "r²SCAN single point with band energies (9 atoms, 486 k-points, bands at 195 k-points): 10 s on 16 vCPUs (AMD EPYC).", "Together these used 26 vCPU-minutes."]}}